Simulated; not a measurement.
{"defect": "interstitial In", "place": "1.6 Å into the amorphous InGaZn₄O₇ from interface 2, amorphous InGaZn₄O₇ over amorphous Al₂O₃", "stack": "amorphous Al₂O₃ on amorphous InGaZn₄O₇", "series": ["interstitial In in a stack of amorphous Al₂O₃ on amorphous InGaZn₄O₇, by its depth at interface 2, amorphous InGaZn₄O₇ over amorphous Al₂O₃"], "model": "The clean cell has 273 atoms and is 11.0 × 11.0 Å in the plane. It repeats 14 Å of amorphous InGaZn₄O₇ and 11 Å of amorphous Al₂O₃, with no vacuum. The periodic stack has 14 Å of amorphous InGaZn₄O₇ and 11 Å of amorphous Al₂O₃, with two abrupt interfaces and no hydrogen. Both glasses were melted and quenched together, with walls to keep their cations from mixing, on the learned potential NEP89, and then annealed on the learned potential PET-MAD, while a restraint kept the layers from polarising along the normal. This one was chosen from 10 that r²SCAN relaxed, by their energies, gaps, built-in fields and odd coordinations. r²SCAN aged it by keeping whichever of 490 local disturbances lowered it, and relaxed its atoms and its period at a fixed area. The disorder of so small a cell leaves a built-in field of about 0.6 V/nm in the amorphous Al₂O₃, in r²SCAN. It is one model of many possible local structures.", "method": "Plane-wave PAW DFT in our DFT code, with waves that fade out about a cutoff of 510 eV and end at 561, the one k-point (¼, ¼, ¼) and 0.01 eV of Gaussian smearing. The meta-GGA r²SCAN and the screened hybrid HSE06 each relaxed all the atoms, at a fixed lattice. The learned potential PET-MAD, which knows no charge, relaxed 74 starts near this site and proposed 28 forms. Rough neutral single points, and then the relaxed states' orbitals, suggested which charges could be stable with the Fermi level between about -0.3 and 4.0 eV on HSE06's scale below. No charge past ±4 was tried, nor past ±2 in a cell that differs from the clean one only by an O atom or an added H. r²SCAN relaxed the likeliest forms, and some that were built by rule, with the charge +3, +2, +1 or 0. In each charge that it held, it also relaxed any new form among the lowest two that another learned potential found from those forms and 32 or more distortions. That search had two rounds, whose starts and forms are counted together, repeats included. The second had more and other distortions, and handed up to twice as many forms to r²SCAN. In the end, in the model of the images, one Gaussian and its dipole were replaced, unless that gave a lower energy, by three Gaussian charges of either sign, at the defect's centre and 4 Å above and below it, which add up to its own and are fitted to the far atoms' potential. The forms were then ranked again. HSE06 relaxed the lowest of them and further starts, with the charge +3, +2, +1 or 0. Each charge's lowest state was then solved again, in every functional, with a free spin and a search for lower electronic states. A charge counts only if it stays at the defect. Its periodic images are removed by this study's own solution of Komsa and Pasquarello's model, with a Gaussian charge and a fitted dipole between layers of calculated permittivity, lined up at the far atoms. As a check, HSE06 relaxed each state again in a cell of twice the area, without that search. A layer's band edges are calculated apart, in the same functional on a k-mesh, and lined up by the potential at its inner atoms. They are the bulk material's, and lack a thin layer's confinement, though a monolayer's are those of the lone sheet. A crystal's have r²SCAN's shift from spin–orbit coupling, which nothing else has, and a glass's lie in the tails of its bands. No energy has vibrations or temperature.", "known_errors": "Against 10 measured levels of dangling bonds at Si and SiC under SiO₂, HSE06 was 0.58 eV off on average (28% of the gap). That failed our check, as it did no better between like cases than predicting no change. On Si its +1/0 levels were on average 0.31 eV too low (28%), and its 0/−1 levels 0.13 eV too high (12%). On SiC those of a C adatom over a second-layer C, which may not be the measured centre, were 2.01 eV too high (62%). Against 46 measured levels of main-group defects in bulk crystals, placed in the middle of such stacks' channels, HSE06 gave a value for 43, and was 0.13 eV off on average (7% of the gap). That missed our marks, but beat predicting no change between like cases. Against 24 measured levels of transition metals placed likewise, HSE06 was 0.18 eV off on average (13% of the gap). That passed our check. Against 9 measured levels in insulators, which are less surely assigned, HSE06 gave a value for 7, and was 0.54 eV off on average (8% of the insulator's calculated gap), mostly too low. That missed our marks, but beat predicting no change between like cases. Against 36 measured valence offsets at insulators, HSE06 was 0.73 eV off on average (36% of their size), mostly too low. That missed our marks, but beat predicting no change between like cases. HSE06's isotropic hyperfine couplings were a median of 22% from 9 measured ones. That missed our marks, but beat predicting no change between like cases. A 4×4 k-mesh moved r²SCAN's formation energies of seven defects by up to 0.03 eV (about 1%) in a stack on Si that is 12 Å wide, and a Si vacancy's by 0.18 eV (about 5%) in one of 11 Å. The search for forms had one round unless the method says two, and it can miss a lower one, above all in a glass. After one round, a harder search put some charge over 0.1 eV lower in r²SCAN in 18 of 70 random defects, by 0.55 eV on average (19% of those formation energies) and up to 1.3. After two, a third round did so in 8 of 50 others, by 0.47 eV on average (23% of those formation energies) and up to 1.0. A state with fewer than two unpaired electrons had our DFT code's light search for lower electronic states, and its standard one lowered none of 180 such states. In 139 defects, VASP's r²SCAN levels on the same structures differed by 0.02 eV on average (0.8% of the first layer's HSE06 gap).", "notes": ["In HSE06 these atoms have left their sites in the clean stack, by up to 3.1 Å: in charge +3, Zn58 and Al152; in charge +2 and +1, Zn44. The energies and levels of such a charge include that rearrangement.", "In HSE06's charge +2 and +1 the stack has rebonded well beyond the defect, and an atom over 5 Å away has moved by over 1 Å. Its energy and levels include that rearrangement.", "In HSE06's charge +3, +2 and +1 the added atom has pushed one of the stack's own over 2 Å away. The place given is the added atom's, and the trap may lie several Å from it.", "In HSE06's charge +3, +2 and +1 the atoms that have moved or rebonded reach nearly or right across the cell, so that form may need its own periodic images. ", "A level within about 1 eV of an edge of amorphous InGaZn₄O₇ may be that of a carrier which the glass traps by itself, beside the defect.", "In charge +3 it lies 0.9 Å into the amorphous Al₂O₃ from interface 2, amorphous InGaZn₄O₇ over amorphous Al₂O₃.", "At a level outside the gap of amorphous InGaZn₄O₇, one of the two charges would in time give its carrier to those bands. It stays at the defect here, since this thin cell's gap is wider or its own atoms hold it."], "conventions": "Edges, levels and orbitals count from each functional's own valence edge of amorphous InGaZn₄O₇, where that layer comes nearest to the defect. A formation energy has the Fermi level there, and exchanges atoms with tetragonal In. A solid element has its r²SCAN structure, a dense k-mesh, and no spin unless it's Cr, Mn, Fe, Co or Ni. A hybrid's energy for a metal is a doubtful zero, as the program often warned there of an unstable state, and its search lowered Co and Ni by 0.1 to 0.3 eV an atom. Atoms keep their numbers in the clean stack. The near atoms' places count from the defect's centre, with z across the layers. Each is at its periodic image nearest that, so a bond may cross the cell's edge. An IAO charge is an atom's charge in our DFT code's intrinsic atomic orbitals. A distortion includes any shift of whole layers against each other, which so small a cell can exaggerate.", "band_edges_eV": {"HSE06": {"amorphous InGaZn₄O₇": {"valence": 0.0, "conduction": 2.47}, "amorphous Al₂O₃": {"valence": -0.15, "conduction": 5.29}}, "HISS": {"amorphous InGaZn₄O₇": {"valence": 0.0, "conduction": 3.4}, "amorphous Al₂O₃": {"valence": -0.24, "conduction": 6.26}}, "TASK": {"amorphous InGaZn₄O₇": {"valence": 0.0, "conduction": 2.25}, "amorphous Al₂O₃": {"valence": -0.34, "conduction": 5.78}}, "r²SCAN": {"amorphous InGaZn₄O₇": {"valence": 0.0, "conduction": 1.32}, "amorphous Al₂O₃": {"valence": -0.18, "conduction": 4.19}}}, "lowest held charges as the Fermi level rises through the gap of amorphous InGaZn₄O₇": {"HSE06": ["+3"], "HISS": ["+3", "+1"], "TASK": ["+3", "+1"], "r²SCAN": ["+3"]}, "charge_transition_levels": [{"charges": "+3/+2", "eV": {"HSE06": 3.05, "HISS": 3.56, "TASK": 2.58, "r²SCAN": 2.1}, "against amorphous InGaZn₄O₇": {"over the conduction edge": ["HSE06", "HISS", "TASK", "r²SCAN"]}, "in_HSE06": {"both_charges_can_be_the_lowest": false, "mass_weighted_distortion_angstrom_root_u": 65.2, "note": "The two charges differ in their bonds, so the distortion and any relaxation energy include that rebonding, which may have a barrier.", "from the edges of amorphous InGaZn₄O₇, eV": {"over_valence": 3.05, "under_conduction": -0.58}, "from the edges of amorphous Al₂O₃, eV": {"over_valence": 3.2, "under_conduction": 2.24}, "at the fixed atoms of charge +2": {"vertical_level_eV": 1.02, "relaxation_energy_eV": 2.03}}}, {"charges": "+3/+1", "eV": {"HSE06": 2.51, "HISS": 3.05, "TASK": 1.9, "r²SCAN": 1.61}, "against amorphous InGaZn₄O₇": {"over the conduction edge": ["HSE06", "r²SCAN"], "in the gap": ["HISS", "TASK"]}, "in_HSE06": {"both_charges_can_be_the_lowest": true, "mass_weighted_distortion_angstrom_root_u": 64.0, "note": "The two charges differ in their bonds, so the distortion and any relaxation energy include that rebonding, which may have a barrier.", "from the edges of amorphous InGaZn₄O₇, eV": {"over_valence": 2.51, "under_conduction": -0.04}, "from the edges of amorphous Al₂O₃, eV": {"over_valence": 2.66, "under_conduction": 2.78}}}, {"charges": "+2/+1", "eV": {"HSE06": 1.97, "HISS": 2.54, "TASK": 1.22, "r²SCAN": 1.12}, "against amorphous InGaZn₄O₇": {"in the gap": ["HSE06", "HISS", "TASK", "r²SCAN"]}, "in_HSE06": {"both_charges_can_be_the_lowest": false, "mass_weighted_distortion_angstrom_root_u": 4.4, "note": "The two charges differ in their bonds, so the distortion and any relaxation energy include that rebonding, which may have a barrier.", "from the edges of amorphous InGaZn₄O₇, eV": {"over_valence": 1.97, "under_conduction": 0.5}, "from the edges of amorphous Al₂O₃, eV": {"over_valence": 2.12, "under_conduction": 3.32}, "at the fixed atoms of charge +1": {"vertical_level_eV": 1.01, "relaxation_energy_eV": 0.96}}}], "U = E(q+1) + E(q−1) − 2E(q), in eV, by q": {"+2": {"HSE06": -1.08, "HISS": -1.02, "TASK": -1.36, "r²SCAN": -0.98}}, "charge_states": [{"charge": "+3", "formation_energy_eV": {"HSE06": -6.17, "HISS": -7.91, "r²SCAN": -3.84}, "in_HSE06": {"net_spin_moment_mu_B": 0, "atoms": [{"atom": "In274", "bonds_angstrom": {"O113": 2.037, "O135": 2.104, "O242": 2.158, "O221": 2.201, "O235": 2.218}, "iao_charge": 1.23}, {"atom": "In19", "bonds_angstrom": {"O113": 2.078, "O271": 2.08, "O120": 2.138, "O69": 2.17, "O97": 2.176}, "iao_charge": 1.14, "iao_charge_in_the_clean_stack": 1.16}, {"atom": "O212", "bonds_angstrom": {"Al175": 1.866, "Ga7": 1.867, "Zn58": 1.983}, "bond_angles_degrees": [98.4, 101.8, 131.3], "iao_charge": -0.94, "iao_charge_in_the_clean_stack": -0.87}, {"atom": "In20", "bonds_angstrom": {"O139": 2.105, "O113": 2.167, "O226": 2.184, "O109": 2.186, "O120": 2.329}, "iao_charge": 1.24, "iao_charge_in_the_clean_stack": 1.25}, {"atom": "O135", "bonds_angstrom": {"Al169": 1.8, "Al154": 1.86, "In274": 2.104}, "bond_angles_degrees": [107.6, 113.5, 125.1], "iao_charge": -0.87, "iao_charge_in_the_clean_stack": -0.89}, {"atom": "O240", "bonds_angstrom": {"Al177": 1.778, "Zn39": 1.954, "In17": 2.144}, "bond_angles_degrees": [101.5, 105.7, 124.6], "iao_charge": -0.99, "iao_charge_in_the_clean_stack": -0.97}, {"atom": "Zn43", "bonds_angstrom": {"O95": 1.901, "O217": 1.957, "O117": 2.086, "O235": 2.215}, "bond_angles_degrees": [78.1, 80.5, 81.4, 92.9, 102.6, 171.5], "iao_charge": 1.52, "iao_charge_in_the_clean_stack": 1.5}, {"atom": "O89", "bonds_angstrom": {"Zn50": 1.957, "Zn39": 2.004, "Zn47": 2.01, "Zn37": 2.06}, "bond_angles_degrees": [93.2, 101.3, 106.4, 112.4, 116.2, 121.5], "iao_charge": -1.4, "iao_charge_in_the_clean_stack": -1.41}], "new_bonds_angstrom": {"In20–O113": 2.17, "Zn43–O235": 2.21, "Zn58–O83": 2.22, "Zn58–O212": 1.98, "Zn60–O253": 2.1, "O70–Al164": 2.05, "O100–Al152": 1.86, "O113–In274": 2.04, "O130–Al145": 2.13, "O135–Al169": 1.8, "O135–In274": 2.1, "Al152–O225": 1.88, "Al152–O263": 1.84, "Al170–O198": 2.0, "Al175–O214": 2.05, "Al193–O236": 1.84, "O221–In274": 2.2, "O235–In274": 2.22, "O242–In274": 2.16}, "broken_bonds_angstrom": {"In19–O212": 2.79, "In20–O135": 2.59, "In20–O240": 2.67, "Zn43–O89": 2.68, "Zn58–O113": 2.91, "Zn58–O235": 3.32, "Zn60–O80": 2.98, "O100–Al165": 2.96, "O113–Al152": 4.61, "O135–Al152": 3.02, "Al151–O225": 2.55, "Al169–O198": 3.32, "Al173–O201": 2.71, "Al191–O214": 2.55, "Al193–O263": 2.35}, "largest_move_of_a_host_atom_angstrom": {"within 5 Å": 2.32, "beyond": 0.54}, "included_correction_for_periodic_images_eV": 0.73, "near_atoms_angstrom": {"Zn44": [0.0, -0.17, -0.14], "O120": [-0.72, 1.44, 0.67], "O124": [1.85, -0.79, 0.14], "O82": [-0.64, -0.88, -1.86], "O69": [-1.84, -1.03, 0.48], "Ga1": [-2.02, -1.86, -1.13], "Zn25": [2.63, 0.56, 1.44], "In19": [-2.77, 0.88, 0.93], "O67": [2.1, 2.3, 0.47], "O109": [0.22, 2.52, -2.05], "In21": [0.33, 2.51, 2.13], "Al189": [1.89, 2.4, -1.34], "Zn29": [2.92, -0.93, -1.51], "Zn66": [2.14, -2.45, 1.17], "In20": [-1.3, 3.26, -0.66], "O205": [2.87, 1.01, -1.87], "O113": [-2.97, 1.88, -0.88], "O224": [1.67, 1.07, 3.08], "O139": [-0.44, 4.12, 1.05], "O271": [-3.2, 0.19, 2.84], "Al169": [-0.75, 2.64, -3.55], "O212": [-4.83, -0.53, -0.3], "O97": [-3.76, 2.6, 1.82], "In17": [-0.91, -4.92, 0.5], "O117": [2.72, 3.9, -1.78], "O135": [-2.31, 3.38, -3.05], "Zn50": [3.61, 3.48, 1.01], "Al177": [-0.85, -4.6, -2.53], "In274": [-4.05, 2.31, -2.55], "Zn58": [5.26, 1.23, -0.3], "Al175": [-4.97, -0.91, -2.12], "O226": [-2.75, 4.86, -0.32], "O240": [0.05, 5.46, -1.31], "Ga7": [5.41, -1.36, 1.19], "Zn39": [1.97, -5.37, -0.98], "O242": [5.46, 0.76, -2.34], "O95": [5.26, 3.15, -0.14], "Zn47": [1.94, -5.46, 2.12], "O89": [3.2, 5.34, 0.57], "O221": [-3.92, 1.84, -4.7], "O235": [4.9, 2.98, -3.1], "Zn37": [4.78, -4.4, 0.94], "Zn43": [4.71, 4.43, -1.44], "Al154": [-2.62, 4.83, -4.17], "O217": [4.35, -5.38, -2.95]}}, "higher_forms_without_the_electronic_search": {"r²SCAN": [{"eV_higher": 0.42, "net_spin_moment_mu_B": 0, "new_bonds_angstrom": {"In20–O113": 2.13, "O70–Al164": 2.02, "O100–Al152": 1.81, "O113–In274": 2.01, "O129–In274": 2.22, "O135–Al169": 1.79, "O135–In274": 2.08, "Al152–O225": 1.88, "Al152–O263": 1.81, "Al169–O254": 1.93, "Al170–O198": 1.91, "Al193–O236": 1.83, "O221–In274": 2.15, "O242–In274": 2.1}, "broken_bonds_angstrom": {"In20–O135": 2.69, "In20–O240": 2.68, "Zn58–O113": 3.09, "O100–Al165": 3.06, "O113–Al152": 4.77, "O135–Al152": 3.05, "Al151–O225": 2.52, "Al169–O198": 3.08, "Al170–O242": 2.55, "Al173–O201": 2.77, "Al191–O267": 2.56, "Al193–O263": 2.51}}, {"eV_higher": 0.94, "net_spin_moment_mu_B": 0, "new_bonds_angstrom": {"In20–O113": 2.44, "O70–Al164": 2.03, "O100–Al152": 1.82, "O113–In274": 2.0, "O129–In274": 2.19, "O135–Al169": 1.94, "O135–In274": 2.13, "Al152–O225": 1.84, "Al152–O263": 1.8, "Al162–O203": 2.11, "Al193–O236": 1.9, "O221–In274": 2.08, "O242–In274": 2.38}, "broken_bonds_angstrom": {"O100–Al165": 3.07, "O113–Al152": 4.87, "O135–Al152": 3.11, "Al151–O225": 2.68, "Al173–O201": 2.61, "Al193–O263": 2.48}}, {"eV_higher": 1.96, "net_spin_moment_mu_B": 0, "new_bonds_angstrom": {"In20–O113": 2.39, "O70–Al164": 2.05, "O82–In274": 2.22, "O100–Al152": 1.89, "O113–In274": 2.01, "O135–In274": 2.23, "Al152–O225": 1.84, "O221–In274": 2.14, "O242–In274": 2.44}, "broken_bonds_angstrom": {"In20–O135": 2.85, "Zn26–O84": 2.62, "Zn44–O82": 2.68, "O113–Al152": 4.32, "Al151–O225": 2.54}}, {"eV_higher": 3.15, "net_spin_moment_mu_B": 0, "new_bonds_angstrom": {"Zn58–O212": 2.1, "O82–In274": 2.43, "O113–In274": 2.14, "O129–In274": 2.03, "O135–In274": 2.18, "Al152–O223": 1.89, "Al152–O235": 1.87, "O221–In274": 2.22}, "broken_bonds_angstrom": {"Zn58–O235": 2.7, "O129–Al152": 4.46}}]}}, {"charge": "+2", "formation_energy_eV": {"HSE06": -3.12, "HISS": -4.35, "r²SCAN": -1.74}, "in_HSE06": {"net_spin_moment_mu_B": 1, "atoms": [{"atom": "In274", "bonds_angstrom": {"O82": 2.084, "O124": 2.183, "O120": 2.208, "O69": 2.209, "Zn44": 3.048}, "iao_charge": 0.88}, {"atom": "Ga11", "bonds_angstrom": {"O85": 1.773, "O200": 1.856, "O90": 1.898, "O108": 1.925}, "bond_angles_degrees": [91.7, 94.0, 98.4, 115.7, 118.4, 131.4], "iao_charge": 1.03, "iao_charge_in_the_clean_stack": 1.01}, {"atom": "O131", "bonds_angstrom": {"Zn36": 2.015, "Zn44": 2.02, "In13": 2.177, "In21": 2.231}, "bond_angles_degrees": [83.6, 84.2, 92.8, 98.7, 160.6, 176.5], "iao_charge": -1.1, "iao_charge_in_the_clean_stack": -0.94}, {"atom": "In20", "bonds_angstrom": {"O135": 2.115, "O120": 2.152, "O226": 2.165, "O109": 2.174, "O240": 2.222}, "iao_charge": 1.25, "iao_charge_in_the_clean_stack": 1.25}, {"atom": "O139", "bonds_angstrom": {"Zn47": 1.996, "In21": 2.048, "In17": 2.105}, "bond_angles_degrees": [100.5, 111.1, 140.5], "iao_charge": -0.99, "iao_charge_in_the_clean_stack": -0.94}, {"atom": "Zn23", "bonds_angstrom": {"O81": 1.9, "O122": 1.98, "O138": 2.025, "O74": 2.135}, "bond_angles_degrees": [93.1, 99.6, 99.8, 105.0, 107.6, 145.5], "iao_charge": 1.51, "iao_charge_in_the_clean_stack": 1.51}, {"atom": "O111", "bonds_angstrom": {"Zn40": 1.967, "Zn49": 1.98, "In22": 2.169, "Zn54": 2.266}, "bond_angles_degrees": [83.5, 105.2, 111.1, 112.3, 117.1, 122.0], "iao_charge": -1.26, "iao_charge_in_the_clean_stack": -1.25}, {"atom": "Zn39", "bonds_angstrom": {"O240": 1.918, "O117": 1.923, "O241": 2.017, "O107": 2.277}, "bond_angles_degrees": [77.0, 85.4, 92.2, 115.8, 119.0, 123.0], "iao_charge": 1.52, "iao_charge_in_the_clean_stack": 1.52}], "new_bonds_angstrom": {"Zn39–O107": 2.28, "Zn42–Zn44": 2.71, "Zn44–O92": 1.87, "Zn44–O131": 2.02, "Zn44–O224": 1.94, "Zn44–In274": 3.05, "Zn47–O139": 2.0, "Zn54–O111": 2.27, "Zn65–O98": 1.97, "Zn66–O241": 2.15, "O69–In274": 2.21, "O82–In274": 2.08, "O120–In274": 2.21, "O124–In274": 2.18}, "broken_bonds_angstrom": {"Ga11–O131": 3.48, "In20–O139": 3.02, "Zn23–O111": 2.58, "Zn39–O89": 2.82, "Zn41–O98": 3.25, "Zn42–O92": 2.69, "Zn44–O69": 3.39, "Zn44–O82": 4.96, "Zn44–O120": 3.38, "Zn44–O124": 3.67, "Zn47–O108": 2.75, "Zn54–O85": 3.42, "Zn65–O92": 2.9, "Zn66–O110": 3.52}, "largest_move_of_a_host_atom_angstrom": {"within 5 Å": 3.13, "beyond": 1.15}, "hirshfeld_spins": {"In274": 0.27, "Zn44": 0.1, "O124": 0.1, "O120": 0.09}, "hyperfine_couplings_MHz": [{"atom": "In274", "isotope": "In-115", "isotropic": 4727.0, "principal_values": [4672.5, 4684.7, 4823.9]}, {"atom": "O124", "isotope": "O-17", "isotropic": -152.0, "principal_values": [-180.0, -138.1, -137.8]}, {"atom": "O120", "isotope": "O-17", "isotropic": -113.0, "principal_values": [-138.9, -100.2, -99.8]}, {"atom": "O224", "isotope": "O-17", "isotropic": -69.1, "principal_values": [-77.9, -65.0, -64.4]}], "localised_orbitals": [{"eV": 1.42, "spin": "up", "filling": 1.0, "share_on_the_near_atoms": 0.77, "largest_shares": {"In274": 0.24, "O124": 0.1, "Zn44": 0.1, "O120": 0.09}}], "included_correction_for_periodic_images_eV": 0.41, "near_atoms_angstrom": {"In274": [-0.03, 0.1, -0.15], "O124": [1.95, -0.83, -0.11], "O69": [-1.96, -0.85, 0.33], "O82": [-0.67, -0.75, -1.94], "O120": [-1.06, 1.98, 0.34], "Zn44": [0.04, 0.07, 2.9], "Ga1": [-2.06, -1.77, -1.26], "Zn25": [2.68, 0.44, 1.32], "O67": [2.2, 2.22, 0.4], "O109": [0.37, 2.51, -2.09], "In19": [-3.14, 0.91, 0.56], "In21": [0.31, 2.73, 1.91], "Al189": [1.99, 2.39, -1.36], "O224": [1.62, 1.21, 2.88], "Zn29": [2.93, -0.8, -1.83], "Zn66": [2.3, -2.79, 0.06], "O205": [2.67, 1.04, -2.22], "O131": [-1.13, 1.68, 3.25], "In20": [-1.35, 3.49, -1.17], "O139": [0.39, 4.58, 1.04], "O241": [2.61, -3.73, -1.85], "In17": [-0.88, -4.85, 0.44], "Zn36": [-2.67, 2.97, 3.11], "O117": [2.68, 3.94, -1.75], "In13": [-2.51, 0.54, 4.48], "O135": [-2.18, 3.62, -3.11], "O108": [1.05, 3.9, 3.66], "O226": [-2.65, 4.92, -0.2], "O240": [-0.28, 5.4, -1.53], "Zn39": [1.63, -5.46, -1.54], "Zn47": [1.96, -5.37, 1.72], "O200": [0.28, -4.37, 4.07], "O85": [-2.03, 4.68, 3.5], "Ga11": [-0.46, 4.94, 4.28], "O107": [1.73, 5.29, -3.8], "O90": [0.07, 4.87, 6.1], "O138": [-2.03, -3.63, 7.04], "Zn40": [4.77, -3.73, 5.79], "Zn49": [-4.47, -1.27, 7.0], "Zn54": [-3.62, -4.78, 6.1], "O74": [-2.96, -0.86, 8.27], "O111": [-4.89, -3.2, 7.13], "Zn23": [-2.89, -2.94, 8.74], "O81": [-1.45, -2.72, 9.96], "In22": [5.25, -3.73, 9.05], "O122": [-3.83, -4.45, 9.6]}}, "higher_forms_without_the_electronic_search": {"r²SCAN": [{"eV_higher": 0.37, "net_spin_moment_mu_B": 1, "new_bonds_angstrom": {"In20–O113": 2.37, "O70–Al164": 2.05, "O100–Al152": 1.82, "O113–In274": 2.09, "O129–In274": 2.32, "O135–Al169": 1.96, "O135–In274": 2.22, "Al152–O225": 1.86, "Al152–O263": 1.82, "Al193–O236": 1.91, "O221–In274": 2.22}, "broken_bonds_angstrom": {"O100–Al165": 2.95, "O113–Al152": 4.9, "O135–Al152": 2.99, "Al151–O225": 2.64, "Al173–O201": 2.58, "Al193–O263": 2.49}}, {"eV_higher": 0.82, "net_spin_moment_mu_B": 1, "new_bonds_angstrom": {"In20–O113": 2.16, "Zn43–O235": 2.0, "Zn58–O212": 1.96, "O70–Al164": 2.05, "O100–Al152": 1.89, "O113–In274": 2.05, "O130–Al145": 2.19, "O135–In274": 2.19, "Al152–O225": 1.87, "Al175–O214": 2.03, "O221–In274": 2.22, "O242–In274": 2.33}, "broken_bonds_angstrom": {"In19–O212": 2.93, "In20–O135": 2.99, "Zn43–O89": 3.05, "Zn43–O141": 2.81, "Zn58–O113": 2.88, "Zn58–O235": 3.41, "O100–Al165": 2.34, "O113–Al152": 4.4, "Al151–O225": 2.61, "Al173–O201": 2.55, "Al191–O214": 2.5}}, {"eV_higher": 0.94, "net_spin_moment_mu_B": 1, "new_bonds_angstrom": {"In20–O113": 2.37, "O70–Al164": 2.07, "O100–Al152": 1.9, "O113–In274": 2.06, "O135–In274": 2.29, "Al152–O225": 1.88, "O221–In274": 2.22, "O242–In274": 2.47}, "broken_bonds_angstrom": {"In20–O135": 2.84, "O113–Al152": 4.31, "Al151–O225": 2.46}}, {"eV_higher": 2.07, "net_spin_moment_mu_B": 1, "new_bonds_angstrom": {"In20–In274": 2.75, "Zn30–O271": 2.21, "O82–In274": 2.06, "O109–In274": 2.15, "O113–In274": 2.14, "O120–In274": 2.15}, "broken_bonds_angstrom": {"In19–O113": 2.94, "In20–O120": 3.55, "Zn32–O271": 2.51, "Zn43–O89": 2.6, "Zn44–O82": 2.82}}, {"eV_higher": 2.24, "net_spin_moment_mu_B": 1, "new_bonds_angstrom": {"Zn58–O212": 2.13, "O113–In274": 2.39, "O129–In274": 2.12, "O135–In274": 2.28, "Al152–O223": 1.88, "Al152–O235": 1.91, "O221–In274": 2.21}, "broken_bonds_angstrom": {"Zn58–O235": 2.67, "O129–Al152": 4.56}}]}}, {"charge": "+1", "formation_energy_eV": {"HSE06": -1.14, "HISS": -1.81, "r²SCAN": -0.62}, "in_HSE06": {"net_spin_moment_mu_B": 0, "atoms": [{"atom": "In274", "bonds_angstrom": {"O82": 2.119, "O69": 2.278, "O124": 2.283, "O120": 2.395, "Zn44": 2.643}, "iao_charge": 0.55}, {"atom": "Ga11", "bonds_angstrom": {"O85": 1.774, "O200": 1.858, "O90": 1.909, "O108": 1.911}, "bond_angles_degrees": [91.2, 94.4, 97.5, 116.0, 120.5, 129.7], "iao_charge": 1.03, "iao_charge_in_the_clean_stack": 1.01}, {"atom": "O131", "bonds_angstrom": {"Zn36": 2.003, "Zn44": 2.063, "In13": 2.152, "In21": 2.239}, "bond_angles_degrees": [80.3, 84.6, 95.3, 98.6, 153.1, 175.3], "iao_charge": -1.09, "iao_charge_in_the_clean_stack": -0.94}, {"atom": "In20", "bonds_angstrom": {"O120": 2.09, "O135": 2.112, "O109": 2.163, "O226": 2.181, "O240": 2.207}, "iao_charge": 1.23, "iao_charge_in_the_clean_stack": 1.25}, {"atom": "O139", "bonds_angstrom": {"Zn47": 1.993, "In21": 2.06, "In17": 2.112}, "bond_angles_degrees": [100.1, 111.2, 141.2], "iao_charge": -0.99, "iao_charge_in_the_clean_stack": -0.94}, {"atom": "Zn23", "bonds_angstrom": {"O81": 1.903, "O122": 1.982, "O138": 2.016, "O74": 2.129}, "bond_angles_degrees": [92.9, 99.3, 100.2, 106.0, 108.9, 143.8], "iao_charge": 1.51, "iao_charge_in_the_clean_stack": 1.51}, {"atom": "O111", "bonds_angstrom": {"Zn40": 1.974, "Zn49": 1.981, "In22": 2.16, "Zn54": 2.265}, "bond_angles_degrees": [83.4, 104.8, 111.0, 112.7, 117.6, 121.4], "iao_charge": -1.26, "iao_charge_in_the_clean_stack": -1.25}, {"atom": "Zn39", "bonds_angstrom": {"O117": 1.92, "O240": 1.922, "O241": 2.017}, "bond_angles_degrees": [115.4, 118.9, 121.2], "iao_charge": 1.52, "iao_charge_in_the_clean_stack": 1.52}], "new_bonds_angstrom": {"Zn42–Zn44": 2.77, "Zn44–O92": 1.93, "Zn44–O131": 2.06, "Zn44–O224": 2.05, "Zn44–In274": 2.64, "Zn47–O139": 1.99, "Zn54–O111": 2.26, "Zn65–O98": 1.97, "Zn66–O241": 2.19, "O69–In274": 2.28, "O82–In274": 2.12, "O120–In274": 2.39, "O124–In274": 2.28, "O130–Al145": 2.27}, "broken_bonds_angstrom": {"Ga11–O131": 3.47, "In20–O139": 2.97, "Zn23–O111": 2.58, "Zn39–O89": 2.71, "Zn41–O98": 3.2, "Zn42–O92": 2.53, "Zn44–O69": 3.21, "Zn44–O82": 4.63, "Zn44–O120": 3.28, "Zn44–O124": 3.62, "Zn47–O108": 2.68, "Zn54–O85": 3.41, "Zn65–O92": 2.68, "Zn66–O110": 3.49}, "largest_move_of_a_host_atom_angstrom": {"within 5 Å": 2.87, "beyond": 1.12}, "localised_orbitals": [{"eV": 1.36, "spin": "both", "filling": 1.0, "share_on_the_near_atoms": 0.76, "largest_shares": {"In274": 0.23, "Zn44": 0.14, "O124": 0.1, "O120": 0.09}}], "included_correction_for_periodic_images_eV": 0.07, "near_atoms_angstrom": {"In274": [0.0, 0.0, 0.0], "O82": [-0.66, -0.75, -1.87], "O69": [-2.07, -0.89, 0.35], "O124": [2.1, -0.88, -0.15], "O120": [-1.16, 2.07, 0.34], "Zn44": [-0.01, 0.04, 2.64], "Ga1": [-2.07, -1.77, -1.24], "Zn25": [2.65, 0.41, 1.34], "O67": [2.22, 2.21, 0.39], "In21": [0.32, 2.68, 1.87], "In19": [-3.14, 0.92, 0.53], "O109": [0.37, 2.56, -2.1], "Al189": [1.98, 2.38, -1.36], "O224": [1.64, 1.23, 2.91], "Zn29": [2.98, -0.77, -1.85], "Zn66": [2.31, -2.79, 0.08], "O205": [2.64, 1.05, -2.27], "O131": [-1.12, 1.67, 3.25], "In20": [-1.32, 3.52, -1.15], "O139": [0.39, 4.57, 1.04], "In17": [-0.87, -4.85, 0.45], "O241": [2.64, -3.75, -1.87], "Zn36": [-2.65, 2.95, 3.07], "O117": [2.7, 3.92, -1.76], "In13": [-2.47, 0.54, 4.49], "O135": [-2.2, 3.59, -3.07], "O108": [1.06, 3.94, 3.64], "O226": [-2.66, 4.95, -0.2], "O240": [-0.25, 5.42, -1.52], "Zn39": [1.67, -5.48, -1.47], "Zn47": [1.95, -5.4, 1.74], "O200": [0.26, -4.38, 4.09], "O85": [-2.05, 4.67, 3.51], "Ga11": [-0.46, 4.92, 4.26], "O90": [0.05, 4.83, 6.1], "O138": [-2.03, -3.61, 7.02], "Zn40": [4.75, -3.73, 5.79], "Zn49": [-4.47, -1.26, 6.98], "Zn54": [-3.63, -4.76, 6.09], "O74": [-2.98, -0.85, 8.28], "O111": [-4.89, -3.2, 7.13], "Zn23": [-2.88, -2.93, 8.72], "O81": [-1.46, -2.7, 9.96], "In22": [5.24, -3.72, 9.04], "O122": [-3.83, -4.43, 9.6]}}, "higher_forms_without_the_electronic_search": {"r²SCAN": [{"eV_higher": 0.38, "net_spin_moment_mu_B": 0, "new_bonds_angstrom": {"Zn44–O110": 1.95, "Zn44–O224": 1.98, "Zn44–In274": 2.57, "Zn66–O241": 2.21, "O69–In274": 2.21, "O82–In274": 2.11, "O120–In274": 2.25, "O124–In274": 2.28}, "broken_bonds_angstrom": {"In20–O139": 2.65, "Zn42–O224": 3.39, "Zn44–O69": 3.49, "Zn44–O82": 4.53, "Zn44–O120": 3.67, "Zn44–O124": 2.96, "Zn66–O110": 3.38}}, {"eV_higher": 0.93, "net_spin_moment_mu_B": 0, "new_bonds_angstrom": {"In20–O113": 2.29, "O70–Al164": 2.06, "O100–Al152": 1.84, "O113–In274": 2.19, "O129–In274": 2.45, "O135–Al169": 1.93, "O135–In274": 2.38, "Al152–O225": 1.88, "Al152–O263": 1.84, "Al193–O236": 1.91, "O221–In274": 2.43}, "broken_bonds_angstrom": {"O100–Al165": 2.89, "O113–Al152": 4.91, "O135–Al152": 2.93, "Al151–O225": 2.61, "Al173–O201": 2.59, "Al193–O263": 2.46}}, {"eV_higher": 1.14, "net_spin_moment_mu_B": 0, "new_bonds_angstrom": {"In20–O113": 2.3, "O100–Al152": 1.94, "O113–In274": 2.15, "Al152–O225": 1.95, "O221–In274": 2.41}, "broken_bonds_angstrom": {"In20–O135": 2.61, "O113–Al152": 4.21, "Al151–O225": 2.32}}, {"eV_higher": 1.94, "net_spin_moment_mu_B": 0, "new_bonds_angstrom": {"In20–In274": 2.6, "Zn30–O271": 2.2, "O82–In274": 2.11, "O109–In274": 2.14, "O113–In274": 2.18, "O120–In274": 2.21}, "broken_bonds_angstrom": {"In19–O113": 3.03, "In20–O109": 2.76, "In20–O120": 3.6, "In20–O139": 2.77, "Zn32–O271": 2.52, "Zn44–O82": 2.72}}]}}], "charges_tried_and_not_held": {"HSE06": {"0": "an electron lay in the stack's own empty states, wholly or in part"}, "r²SCAN": {"0": "an electron lay in the stack's own empty states, wholly or in part"}}, "agreement_of_the_functionals": {"formation_energies_of_one_sign": "3 of 3"}, "run_times": ["r²SCAN relaxation in our DFT code, 18 runs (273 to 274 atoms): 41 to 738 s each on 16 vCPUs (AMD EPYC, Intel Xeon, Intel Xeon 6975P-C).", "search of the defect's forms with the learned potential PET-MAD, 2 runs (274 atoms): 411 to 504 s each on 16 vCPUs (AMD EPYC).", "r²SCAN single point with a search for lower states in our DFT code (273 atoms): 156 s on 16 vCPUs (AMD EPYC).", "r²SCAN rough single points on the proposed forms in our DFT code, 7 runs (274 atoms): 143 to 188 s each on 16 vCPUs (AMD EPYC 9755, Intel Xeon 6975P-C).", "relaxations with a learned potential, and not DFT, 6 runs (274 atoms): 6 to 21 s each on one shared H100.", "r²SCAN relaxation in our DFT code, 16 runs (273 to 274 atoms): 13 to 35 s each on one H100.", "r²SCAN single point with a search for lower states in our DFT code, 4 runs (274 atoms): 12 to 15 s each on one H100.", "HSE06 relaxation in our DFT code (273 atoms): 400 s on 16 vCPUs (AMD EPYC).", "HSE06 single point with a search for lower states in our DFT code (273 atoms): 607 s on 32 vCPUs (AMD EPYC).", "HSE06 relaxation in our DFT code, 7 runs (274 to 547 atoms): 19 to 96 s each on one H100.", "HSE06 single point with a search for lower states in our DFT code, 5 runs (274 atoms): 39 to 45 s each on one H100.", "HISS single point with a search for lower states in our DFT code, 3 runs (274 atoms): 51 to 55 s each on one H100.", "HISS single point with a search for lower states in our DFT code (273 atoms): 625 s on 32 vCPUs (AMD EPYC).", "TASK single point with a search for lower states in our DFT code, 3 runs (274 atoms): 15 to 17 s each on one H100.", "TASK single point with a search for lower states in our DFT code (273 atoms): 135 s on 16 vCPUs (AMD EPYC).", "HSE06 relaxation in our DFT code (546 atoms): 30 s on one H200."]}